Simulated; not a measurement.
{"formula": "YPuBr5", "space_group": "P2_1/m", "property": "plasma frequency and Fermi velocity", "method": {"name": "r²SCAN+rVV10", "program": "The DFT code and BoltzTraP2 26.3.1", "known_error": "In our tests on 28 metals, its plasma frequencies missed the measured ones by 13% in the median and were mostly too high, most of all in the magnets Fe and FeSn, at 1.7 and 2.6 times the measured."}, "notes": ["BoltzTraP2 interpolated the bands from 978 irreducible k-points. The sums over the Fermi surface are at 300 K, without spin–orbit coupling. The plasma frequency is Drude's, unscreened. All electrons are taken to have one mean free path λ, which isn't calculated. Correlations that make electrons heavier are left out.", "In reality an actinide's 5f bands are much changed by spin–orbit coupling and by correlation, which are left out, so these figures are only a rough guide wherever those bands reach the Fermi level.", "These are the figures of the magnetic order that is given, and can change much with that order.", "The remaining notes are on the crystal's structure and ground state.", "A partly filled 5f shell has several states in r²SCAN, and a calculation can end in one that is up to 0.1 eV per atom above the lowest, with another gap and another ranking of the magnetic orders. In our tests, r²SCAN's volumes for metals with moments on plutonium ran from 6% too small to 10% too large.", "The ground state's moments on plutonium are the spins alone, without the orbital moments that spin–orbit coupling brings. The real moments on plutonium, and their order, may be quite different, and in many such metals they vanish.", "DFT can miss strong correlation in the 5f bands of plutonium, so the real states at the Fermi level may be quite different.", "The ground state's two gaps alone don't show whether spin–orbit coupling has inverted the bands.", "Without a U, r²SCAN+rVV10 can turn an insulating oxide or halide with moments into a metal.", "r²SCAN+rVV10 can give a metal moments that are too large, or that the real one lacks, and can choose the wrong order."], "caution": "Some of these results are doubtful; see the notes after them.", "structure": {"cell": {"a": 7.777, "b": 4.053, "c": 13.26, "beta": 89.22}, "sites": [["Y", "2e", 0.079, 0.25, 0.1549], ["Pu", "2e", 0.5692, 0.25, 0.6562], ["Br", "2e", 0.1557, 0.25, 0.7838], ["Br", "2e", 0.1417, 0.25, 0.3671], ["Br", "2e", 0.4462, 0.25, 0.1737], ["Br", "2e", 0.6681, 0.25, 0.4313], ["Br", "2e", 0.8114, 0.25, 0.9875]], "relaxed_in": "r²SCAN+rVV10", "starting_structure": "a calculated one from the Alexandria database"}, "values": {"plasma_frequency_eV": 0.36, "rms_fermi_velocity_1e5_m_per_s": 1.23, "resistivity_times_mean_free_path_1e-16_ohm_m2": 524, "lowest_plasma_frequency_eV": 0.1, "highest_plasma_frequency_eV": 0.59, "resistivity_times_mean_free_path_along_best_axis_1e-16_ohm_m2": 197, "resistivity_times_mean_free_path_along_worst_axis_1e-16_ohm_m2": null, "spin_polarisation_of_current_percent": 100}, "ground_state": {"method": "r²SCAN+rVV10", "program": "dft", "energy_above_hull_meV_per_atom": 0, "magnetic_order": "ferromagnetic", "kind_of_order_is_decided_in_this_method": false}, "notes_on_the_results": {"notes": ["The plasma frequency is 0.59 eV along b, 0.15 at 26° from a and 0.10 at 4° from [10−1], with a root mean square of 0.36.", "The resistivity times λ is 197 × 10⁻¹⁶ Ω m² along b, 2400 at 25° from a and 4500 at 5° from [10−1], with a harmonic mean of 524. A product of over 999 isn't given as a value, since it is only rough, and the k-mesh's noise can make it far too low.", "The mean plasma frequency is 0.36 eV for the majority spin and 0.00 eV for the minority spin, which add in squares. In these sums the two spins have 0.10 and 0.00 states per eV and atom. With one relaxation time, the current's spin polarisation is 100%, in favour of the majority spin.", "A plasma frequency under 0.2 eV may be mostly the k-mesh's noise.", "In this method it has few carriers, whose number rests on a slight overlap of the bands, so these figures are only rough.", "The remaining notes are on the crystal's structure and ground state.", "The crystal's strongest bonds, judged by their lengths, formed layers before its relaxation, and now form a three-dimensional network.", "The magnetic order is undecided, since the lowest states are too close to rank with confidence."]}, "run_times": {"this_property": ["r²SCAN+rVV10 single point with band energies, 8 runs (14 atoms, 224 k-points, spin-polarised): from 2.6 min to 5.2 min (both of those: bands at 489 k-points) on 16 vCPUs, summing to 32 min.", "BoltzTraP2, band interpolation and Boltzmann transport, 4 runs (14 atoms, 10 bands): from 2 s (55 irreducible k-points) to 6 s (978 irreducible k-points) on 4 vCPUs (AMD EPYC), summing to 12 s.", "Together these used 8.6 vCPU-hours."]}}